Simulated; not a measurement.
{"formula": "Sc2PdCuIn4", "space_group": "Amm2", "property": "optical response and colour of a metal", "method": {"name": "r²SCAN", "program": "dft", "known_error": "In our tests on 21 metals, its reflectance near 633 nm missed the measured one by 4 percentage points in the median, but by 19 to 28 in copper, TiN and AuAl₂, and in an earlier test by 38 in VN."}, "notes": ["The spectrum is that of independent particles, without local fields or spin–orbit coupling. The free electrons' damping isn't calculated, but taken as 0.1 eV. The transitions between bands are smeared by 0.1 eV, and their lifetimes, which would smooth peaks and dips, are left out.", "A reflectance is a flat surface's at normal incidence, and the colour is that of its mirror reflection in daylight. They and ε are means over polarisations. The film is free-standing and has that mean ε, and the sunlight is AM1.5G. The sphere is far smaller than the wavelength, and a value for a range is a mean over photon energy. The dip is the lowest clear local minimum from 390 to 750 nm, and its place is only rough.", "The lowest plasmon is taken as the first energy at which ε₁ rises through zero with an ε₂ under 2, or under 5 if that zero is sharp. The strongest peak of energy loss can lie far higher. Over 8 eV ε₁ often grazes zero, so the plasmon can be many eV wide, and another zero could have counted. Its energy hasn't been tested against measurement."], "values": {"unscreened_plasma_energy_of_free_electrons_eV": 3.39, "least_unscreened_plasma_energy_over_polarisations_eV": 3.16, "polarisation_of_plasmon_and_onset": "along b", "lowest_plasmon_eV": 12.46, "interband_onset_eV": null, "reflectance_percent": {"450 nm": 48, "550 nm": 51, "633 nm": 54, "650 nm": 55}, "permittivity_at_633_nm": {"ε1": -0.72, "ε2": 20}, "dip_in_reflectance": {"wavelength_nm": 460, "reflectance_percent": 48}, "interband_ε2": {"0.5 eV": 26, "0.75 eV": 41, "1 eV": 35, "1.25 eV": 33, "1.5 eV": 29, "2 eV": 20, "3 eV": 20, "5 eV": 8.0}, "plasmonic_quality_−ε1/ε2_at_633_nm": 0.04, "colour_CIELAB": {"L*": 77, "a*": 1, "b*": 3, "C*": 3}, "sunlight_absorbed_by_an_opaque_piece_percent": 44, "daylight_through_a_10_nm_film_percent": 25, "width_of_hyperbolic_range_eV": 0.0, "absorption_of_a_small_sphere_in_water_um2_per_um3": {"400 to 700 nm": 13, "700 to 1350 nm": 4.5}, "mean_interband_ε2_from_800_to_2500_nm": 33}, "structure": {"cell": {"a": 7.23, "b": 4.322, "c": 10.288}, "sites": [["Sc", "2a", 0, 0, 0], ["Sc", "2b", 0.5, 0, 0.1449], ["Pd", "2a", 0, 0, 0.2804], ["Cu", "2b", 0.5, 0, 0.8635], ["In", "4c", 0.2078, 0, 0.708], ["In", "4c", 0.3, 0, 0.436]], "relaxed_in": "r²SCAN", "starting_structure": "a calculated one from the Open Quantum Materials Database"}, "ground_state": {"method": "r²SCAN", "program": "dft", "energy_above_hull_meV_per_atom": 43, "magnetic_order": "none"}, "notes_on_the_results": {"notes": ["The free electrons' plasma energy is 3.39 eV (3.2 along a, 3.6 along b and 3.4 along c). The plasmon is given for light polarised along b, where the crystal conducts best. That polarisation's ε₁ first rises through zero at 0.68 eV, but with an ε₂ of 25 that is too damped to count as a plasmon. The lowest zero that is sharp, or has little loss, is the plasmon at 12.46 eV.", "Up to 8 eV, the mean ε₂ of the transitions between bands has local peaks of 40 at 0.8 eV and 20 at 3.0 eV. For light polarised along b, the ε₂ of the transitions between bands is already over 1 at 0.3 eV, the lowest energy that is looked at, so no onset is given. A clear window, in which it stays under 1 just above the plasmon, is looked for only where the plasmon lies under 5 eV.", "At 633 nm, by axis, ε is 0.65 + 19i along a, 3.7 + 17i along b and −6.5 + 25i along c. Depending on the polarisation, it reflects 52% along a, 48% along b and 62% along c, a contrast of 14 points.", "The absorption of a small sphere of it in water has no strong, clear peak between 0.5 and 5 eV, but rises to 65 μm² per μm³ by 5 eV. The sphere's plasmon needs ε₁ near −3.5 and a small ε₂.", "From 1.70 eV to 2.77 eV, ε₁ is negative for one polarisation and positive for another, and that is the widest of several such stretches. But to count as hyperbolic it has to be larger in size than ε₂ in both, and no such range is 0.05 eV wide. Within that stretch it comes nearest at 2.44 eV, where ε is 6.5 + 18i along a, 5.0 + 16i along b and −5.3 + 14i along c."]}, "run_times": {"this_property": ["r²SCAN single point with independent-particle optics (8 atoms, 400 k-points, 200-point k-mesh for the optics, 119 bands, k·p interpolation between the k-points): 1.9 min on 4 vCPUs (Intel Xeon)."]}}